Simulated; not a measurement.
{"formula": "Ba3TeO4Cl2", "space_group": "Amm2", "property": "relaxed structure and formation energy", "method": {"name": "r²SCAN", "program": "dft", "known_error": "On oxides and halides in our tests, it missed measured formation enthalpies by 0.07 eV per atom and volumes by 1% on average. Its competing phases and elements may have used any of our builds. Put on one zero, their energies agreed within 0.13 meV per atom in nine of ten, but about one magnetic run in fifty ended in another state."}, "notes": ["A learned potential took the relaxation's first steps, and DFT finished it. No distortion of lower symmetry was looked for, except any that an order of spins or orbitals brings, so the crystal may be unstable against one.", "The values with spin–orbit coupling rest on a further run, with no atom moved. All the others leave it out.", "The hull is built from a list of measured and predicted phases of these elements, in the same method. Most of those were relaxed by a learned potential and then loosely by DFT, which in a few left the potential's cell as it was.", "A label such as Ba1 counts that element's sites, in the structure's order.", "The formation energy is relative to bcc Ba, trigonal Te, Cl₂ molecules and O₂ molecules.", "Our list of phases has no other structure of this formula, so none was compared.", "The gap in r²SCAN is typically 20 to 30% too narrow, by our tests."], "values": {"formation_energy_eV_per_atom": -2.529, "energy_above_hull_meV_per_atom": 35, "cohesive_energy_eV_per_atom": 4.76, "band_gap_eV": 3.93, "gap_is_direct": false, "least_direct_gap_eV": 4.02, "density_g_per_cm3": 4.84, "volume_Å3_per_atom": 23.14, "magnetic_order": "none", "formation_energy_with_spin_orbit_eV_per_atom": -2.524, "band_gap_with_spin_orbit_eV": 3.88, "least_direct_gap_with_spin_orbit_eV": 4.0, "dimensions_of_bonding": 3, "is_polar": true, "nearest_neighbours_Å": {"Te–O": 1.99, "Ba–O": 2.57, "Ba–Cl": 3.3}, "neighbours": {"Ba1": "4 O at 2.57 Å and 4 Cl (2 at 3.35 and 2 at 3.44 Å)", "Ba2 and Ba3": "4 O at 2.63 Å and 4 Cl at 3.30 to 3.74 Å [more Cl from 4.44 Å]", "Te": "4 O at 1.99 Å", "Cl1 and Cl2": "6 Ba at 3.30 to 3.74 Å", "O": "1 Te at 1.99 Å and 3 Ba (1 at 2.57 and 2 at 2.63 Å)"}, "shortest_distances_of_other_pairs_Å": {"Ba–Te": 3.67, "Ba–Ba": 3.96}, "lowest_mixture_of_other_formulas": [{"formula": "Ba3TeO6", "space_group": "P-1", "share_of_atoms": 0.375, "formation_energy_eV_per_atom": -2.497, "structure_is_by_analogy": true}, {"formula": "Ba6(Te2O6)(TeO3)2Cl4", "space_group": "C2/m", "share_of_atoms": 0.325, "formation_energy_eV_per_atom": -2.321, "structure_is_by_analogy": true}, {"formula": "Ba4OCl6", "space_group": "P6_3mc", "share_of_atoms": 0.275, "formation_energy_eV_per_atom": -2.983, "structure_is_from": "the Materials Project"}, {"formula": "BaTe", "space_group": "Fm-3m", "share_of_atoms": 0.025, "formation_energy_eV_per_atom": -2.121, "structure_is_from": "the Materials Project"}], "energy_above_that_mixture_meV_per_atom": 35}, "structure": {"cell": {"a": 5.845, "b": 5.847, "c": 13.54}, "sites": [["Ba", "2a", 0, 0, 0], ["Ba", "2a", 0, 0, 0.2926], ["Ba", "2b", 0.5, 0, 0.5083], ["Te", "2b", 0.5, 0, 0.8358], ["Cl", "2a", 0, 0, 0.6208], ["Cl", "2b", 0.5, 0, 0.1335], ["O", "8f", 0.2764, 0.2244, 0.8888]], "relaxed_in": "r²SCAN", "before_relaxation": {"source": "a calculated one, made by putting other elements into a structure from the Materials Project or the Crystallography Open Database and relaxing it with the learned potential PET-OMat", "space_group": "Amm2", "cell": {"a": 5.896, "b": 5.93, "c": 14.175}, "sites": [["Ba", "2a", 0, 0, 0], ["Ba", "2a", 0, 0, 0.297], ["Ba", "2b", 0.5, 0, 0.5055], ["Te", "2b", 0.5, 0, 0.8402], ["Cl", "2a", 0, 0, 0.6134], ["Cl", "2b", 0.5, 0, 0.1274], ["O", "8f", 0.275, 0.225, 0.8904]]}}, "notes_on_the_results": {"notes": ["Through its 4 Cl and 4 O, Ba1 shares faces with 5 Ba, edges with 2 Ba and 2 Te, and corners with 8 Ba. Through its 4 Cl and 4 O, Ba2 shares a face with 1 Ba, edges with 8 Ba, and corners with 8 Ba and 4 Te. Through its 4 Cl and 4 O, Ba3 shares faces with 4 Ba, edges with 6 Ba and 2 Te, and corners with 4 Ba. Through its 4 O, Te shares edges with 4 Ba, and corners with 4 Ba.", "No moments survive from a start with parallel spins.", "The band gap is indirect, from a point near k = (0.5, 0.37, 0) to a point near k = (0, 0.11, 1). The least direct gap lies at the zone-boundary point k = (0, 0, 1). Here k is in the reciprocal axes of the conventional cell."]}, "run_times": {"relaxation_and_ground_state": ["The learned potential PET-MAD, first guess at the structure, which DFT may not use (10 atoms): 16 s on 4 vCPUs (Intel Xeon).", "r²SCAN single point, 3 runs (10 atoms): from 11 s (36 k-points, spin-polarised) to 26 s (200 k-points) on 4 vCPUs, summing to 48 s.", "r²SCAN relaxation (10 atoms, 36 k-points, 5 steps): 9 s on 4 vCPUs (AMD EPYC).", "r²SCAN single point with band energies, 2 runs (10 atoms, 36 k-points): 8 s (bands at 26 k-points) and 29 s (bands at 73 k-points) on 4 vCPUs.", "r²SCAN+SOC single point with band energies (10 atoms, 36 k-points, bands at 12 k-points): 12 s on 16 vCPUs (Intel Xeon).", "Together these used 11 vCPU-minutes."]}}